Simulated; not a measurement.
{"formula": "Rb3NpF7", "space_group": "Cm", "property": "orbital make-up of the electronic states", "method": {"name": "r²SCAN+U (U = 1 eV on Np), with Löwdin's projections of the states", "program": "dft", "known_error": "We haven't tested it with a U on an f shell, and without a U another choice of orbitals often changes a share by 10 to 60% of itself, and typically moves a centre by 0.1 eV, or by 0.3 for an early metal's d and 0.7 for a metal's p."}, "notes": ["The DFT code projects the states on free atoms' orbitals, made orthogonal by Löwdin's method, and our own script averages over energy, so counts and shares are approximate.", "A shell's centre is the mean energy of the middle 80% of its filled states, over all its element's atoms, and its marks are the means around their 10% and 90% points. Its count includes its share of the bonds, so a formally empty shell has one too.", "What a shell has below the lowest energy that is counted, as in the 2s bands of N, O and F, is left out, so its count can be short.", "Energies are from the valence-band top, and states are counted down to −12 eV, or −17 for Rb 4p. A shell may have gaps between its marks, so its centre is a mean and needn't be a level. Weight in a distant band can pull a mark far out, and the centre too.", "The U lowers the filled states of the shell that it acts on and raises the empty ones, so these figures depend on its size.", "In reality the 5f states of Np are much changed by spin–orbit coupling and by correlation, which are left out, so their figures are only a rough guide.", "The shares of the highest filled and the lowest empty state are means over any states that are degenerate with them. Those within 0.3 eV can differ, since a flatter band nearby can outweigh that state.", "The rest of the states lies in shells that aren't named, such as most elements' outer s, or in no orbital, as between the atoms. Most metals' empty p shells aren't projected on, so their neighbours' counts and shares take in part of that weight.", "The d shell of Np is wide enough to take in part of the neighbours' states, so its weight in the filled states can be too high.", "These states are calculated without spin–orbit coupling, which would split Rb 4p.", "The remaining notes are on the crystal's structure and ground state.", "The ground state's moments on neptunium are the spins alone, without the orbital moments that spin–orbit coupling brings. The real moments on neptunium, and their order, may be quite different, or they may vanish.", "With spin–orbit coupling a gap in r²SCAN+U is usually too narrow, so it needn't be nearer the real one than the gap without.", "r²SCAN+U can choose the wrong magnetic order, or give one to a crystal that really has none."], "caution": "The crystal's structure or ground state is in some doubt; see the notes after the results.", "structure": {"cell": {"a": 9.065, "b": 8.587, "c": 7.352, "beta": 124.57}, "sites": [["Rb", "2a", 0, 0, 0], ["Rb", "4b", 0.0027, 0.2639, 0.5181], ["Np", "2a", 0.4589, 0, 0.9856], ["F", "2a", 0.1507, 0, 0.7645], ["F", "2a", 0.3639, 0, 0.2081], ["F", "2a", 0.6379, 0, 0.8695], ["F", "4b", 0.1319, 0.3194, 0.23], ["F", "4b", 0.3689, 0.214, 0.7758]], "relaxed_in": "r²SCAN+U (U = 1 eV on Np)", "starting_structure": "a calculated one from the Alexandria database"}, "values": {"filled_shells": {"Rb 4p": {"electrons_per_atom": 6.0, "centre_eV": -9.0, "lower_mark_eV": -9.2, "upper_mark_eV": -8.8}, "Np 6d": {"electrons_per_atom": 1.2, "centre_eV": -4.08, "lower_mark_eV": -4.6, "upper_mark_eV": -3.8}, "Np 5f": {"electrons_per_atom": 3.6, "centre_eV": -0.72, "lower_mark_eV": -3.5, "upper_mark_eV": 0.0}, "F 2p": {"electrons_per_atom": 5.6, "centre_eV": -3.22, "lower_mark_eV": -4.2, "upper_mark_eV": -2.4}}, "shares_within_0.3_eV_of_the_valence_band_top_percent": {"Np 5f": 86, "F 2p": 13, "the rest": 1}, "shares_within_0.3_eV_of_the_conduction_band_bottom_percent": {"Np 5f": 92, "F 2p": 6, "the rest": 2}, "shares_of_the_highest_filled_state_percent": {"Np 5f": 85, "F 2p": 14, "the rest": 1}, "shares_of_the_lowest_empty_state_percent": {"Np 5f": 91, "F 2p": 7, "the rest": 2}, "other_spins_edge_below_the_valence_band_top_eV": 2.2, "other_spins_edge_above_the_conduction_band_bottom_eV": 0.59, "top_and_bottom_have_opposite_spins": false}, "ground_state": {"method": "r²SCAN+U", "program": "dft", "energy_above_hull_meV_per_atom": 3, "magnetic_order": "ferromagnetic", "kind_of_order_is_decided_in_this_method": false}, "notes_on_the_results": {"notes": ["The highest energy at which Rb 4p holds most of the states is −8.80 eV, and the next band begins 4.35 eV above that.", "The remaining notes are on the crystal's structure and ground state.", "The magnetic order is undecided, since the lowest states are too close to rank with confidence.", "The electrons with a U may settle in several states, and this is the lowest that a search found in this cell."]}, "run_times": {"this_property": ["r²SCAN+U single point with density of states (11 atoms, 100 k-points, 900-point k-mesh for the density of states, spin-polarised): 2.8 min on 16 vCPUs (Intel Xeon)."]}}